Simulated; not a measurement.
{"formula": "ZnF2", "space_group": "P4_2/mnm", "property": "the phonon spectrum, its stability, and the vibrational entropy and zero-point energy", "method": {"name": "harmonic phonons, starting from the crystal as relaxed in r²SCAN", "program": "dft", "settings": {"functional": "PBEsol"}, "run_in": "PBEsol", "as_run": ["The crystal was first relaxed again in that method, from 11.53 to 11.60 Å³ per atom.", "The LO–TO splitting is from Born charges and ε∞ found by perturbation theory with PBEsol."], "by_quantity": ["standard entropy: PBEsol, harmonic, at 298 K, on the crystal relaxed again in that", "heat capacity: PBEsol, harmonic, at constant volume, at 298 K, on the crystal relaxed again in that", "highest phonon at Γ without LO–TO splitting: PBEsol, harmonic, on the crystal relaxed again in that"], "in_general": "Force constants come from frozen waves, after relaxing the crystal again if the functional is another, and the LO–TO splitting from Born charges. Anharmonicity is left out, so a structure that heat keeps stable can have imaginary modes. Soft modes depend strongly on the cell, and therefore on the functional. Nine in ten simple crystals' entropies lie within 6% of measured ones (76 tests; CRC Handbook; Robie and Hemingway, 1995). The DFT code gives the forces and Born charges. Our own scripts find the force constants and frequencies at the calculated wavevectors. phonopy interpolates between them, and the scripts sum over its modes."}, "notes": ["Harmonic phonons with PBEsol, by frozen waves at 11 distinct wavevectors, interpolated by phonopy from a superlattice that is at least 13 Å across. The crystal was first relaxed again in that method, from 11.53 to 11.60 Å³ per atom. The LO–TO splitting is from Born charges and ε∞ found by perturbation theory with PBEsol.", "Dispersion: every mode's frequency in cm⁻¹ along three lines from Γ, in the reciprocal axes of the conventional cell, up to the wave that doubles the primitive cell. A point with * is interpolated. At ζ = 0 the modes have the field of a long wave along that line."], "values": {"has_no_imaginary_phonon_by_PBEsol": true, "lowest_optical_phonon_at_Γ_(negative_if_imaginary)_by_PBEsol_in_cm⁻¹": 62, "highest_phonon_at_Γ_without_the_LO_shift_by_PBEsol_in_cm⁻¹": 504, "lowest_phonon_among_the_waves_that_double_the_cell_(negative_if_imaginary)_by_PBEsol_in_cm⁻¹": 65, "most_imaginary_phonon_(negative_or_0_if_there_is_none)_by_PBEsol_in_cm⁻¹": 0, "top_of_the_phonon_spectrum_by_PBEsol_in_cm⁻¹": 506, "mean_phonon_frequency_by_PBEsol_in_cm⁻¹": 248, "ratio_of_the_lowest_phonon_gap's_upper_edge_to_its_lower_(1_if_there_is_no_gap)_by_PBEsol": 1, "zero-point_energy_by_PBEsol_in_meV_per_atom": 46.2, "vibrational_entropy_at_298_K_by_PBEsol_in_J/(K·mol_of_atoms)": 25.6, "harmonic_heat_capacity_at_298_K_by_PBEsol_in_J/(K·mol_of_atoms)": 21.8}, "structure": {"cell": {"a": 4.704, "c": 3.126}, "sites": [["Zn", "2a", 0, 0, 0], ["F", "4f", 0.3032, 0.3032, 0]], "relaxed_in": "r²SCAN", "starting_structure": "a measured one from the Crystallography Open Database"}, "notes_on_the_results": {"notes": ["Structure in PBEsol: {\"group\": \"P4_2/mnm\", \"cell\": {\"a\": 4.718, \"c\": 3.128}, \"sites\": [[\"Zn\", \"2a\", 0, 0, 0], [\"F\", \"4f\", 0.3038, 0.3038, 0]]} Neighbours: Zn has 6 F (2 at 2.03 and 4 at 2.04 Å) [ZnF₆ octahedron, angles 80 to 100°]. F has 3 Zn (1 at 2.03 and 2 at 2.04 Å). The shortest Zn–Zn distance is 3.13 Å.", "Stability: no mode is imaginary at the wavevectors that were calculated, and the interpolation finds none between them, though it can miss a weak instability to a uniform strain.", "At Γ the optical modes are at 62, 115, 161 (×2), 238 (×2), 239, 240 (×2), 294, 330, 353, 374 (×2) and 504 cm⁻¹. That is without the field of a longitudinal wave, which raises no mode above the highest. The whole spectrum's top is 506 cm⁻¹.", "On the zone's boundary, where a wave doubles the cell, the lowest mode at each point is 65 cm⁻¹ at M, 75 cm⁻¹ at A, 83 cm⁻¹ at X, 96 cm⁻¹ at R and 105 cm⁻¹ at Z. The softest has 82% of its kinetic energy on Zn and 18% on F, and moves the atoms mostly perpendicular to c. Zn moves furthest.", "The spectrum has no gap wider than 6 cm⁻¹.", "The mean frequency is 248 cm⁻¹. By element it is 185 for Zn and 280 for F. At 298 K the root-mean-square displacement along one axis, averaged over all directions, is 0.089 Å for Zn and 0.110 Å for F.", "The zero-point energy is 46.2 meV per atom, and the vibrational free energy, with it, is 9 meV per atom at 298 K, −99 at 600 K and −300 at 1000 K. At 298 K the entropy is 25.6 and the heat capacity at constant volume 21.8 J/(K·mol of atoms), which is 87% of 3R. These leave out anharmonicity and thermal expansion.", "Along (ζ, 0, 0), ζ = 0: 0 (×3), 62, 115, 161, 218, 238, 239, 240 (×2), 249, 294, 330, 353, 374, 489, 504; ζ = 1/8*: 23, 35, 45, 70, 113, 161, 214, 226, 239, 240, 246, 247, 297, 332, 351, 372, 489, 504; ζ = 1/4*: 46, 68, 84, 91, 107, 162, 206, 209, 237, 239, 241, 247, 305, 337, 346, 366, 491, 504; ζ = 3/8*: 66, 95, 97, 101, 128, 165, 188, 192, 236, 236, 238, 243, 316, 337, 344, 359, 495, 502; ζ = 1/2: 83 (×2), 107 (×2), 160 (×2), 177 (×2), 237 (×2), 238 (×2), 327 (×2), 351 (×2), 498 (×2).", "Along (ζ, ζ, 0), ζ = 0: as above; ζ = 1/8*: 22, 33, 76 (×2), 111, 160, 206, 224, 237, 240, 242, 252, 300, 334, 350, 374, 484, 506; ζ = 1/4*: 44, 62, 102, 105, 138, 159, 166, 207, 236, 239, 241, 264, 311, 340, 346, 374, 476, 500; ζ = 3/8*: 59, 82, 93, 105, 135, 157, 166, 187, 239, 241, 260, 273, 320, 329, 363, 374, 470, 482; ζ = 1/2: 65 (×2), 90 (×2), 156 (×2), 170 (×2), 241 (×2), 276 (×2), 323 (×2), 374 (×2), 468 (×2).", "Along (0, 0, ζ), ζ = 0: 0 (×3), 62, 115, 161 (×2), 238 (×2), 239, 240 (×2), 330, 353, 374 (×2), 465, 504; ζ = 1/8*: 34 (×2), 75, 83, 142, 158 (×2), 231 (×2), 234, 257 (×2), 335, 355, 370 (×2), 462, 500; ζ = 1/4: 68 (×2), 103, 154 (×2), 158, 195, 210 (×2), 220, 291 (×2), 346, 357, 361 (×2), 454, 487; ζ = 3/8*: 95 (×2), 136, 152 (×2), 184 (×2), 198, 218, 239, 321 (×2), 350 (×2), 356, 356, 448, 469; ζ = 1/2: 105 (×2), 156 (×2), 168 (×2), 169 (×2), 249 (×2), 335 (×2), 342 (×2), 357 (×2), 453 (×2)."]}, "run_times": {"this_calculation": ["PBEsol single point, 26 runs: from 1 s (6 atoms, 128 k-points) to 54 s (24 atoms, 64 k-points) on 4 vCPUs, summing to 5.8 min.", "PBEsol single point, 12 runs (48 atoms, 32 k-points): 14 to 61 s each on 16 vCPUs, summing to 7.3 min.", "PBEsol relaxation (6 atoms, 128 k-points, 6 steps): 5 s on 4 vCPUs (Intel Xeon).", "PBEsol single point with band energies, 2 runs (6 atoms, 128 k-points): 1 s (bands at 7 k-points) and 3 s (bands at 90 k-points) on 4 vCPUs.", "PBEsol DFPT permittivity and Born charges with their ground state (6 atoms, 128 k-points): 9 s on 4 vCPUs (AMD EPYC).", "phonopy, phonon spectrum and thermal properties from given force constants (6 atoms): 1 s on 4 vCPUs (AMD EPYC).", "phonopy, phonon dispersion from given force constants (6 atoms): 2 s on 4 vCPUs (AMD EPYC).", "Together these used 2.4 vCPU-hours."]}}